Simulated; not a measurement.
{"material": "amorphous HfO₂", "defect": "Rh in place of Hf", "method": "These results are calculated by density functional theory, in the hybrid HSE06 unless a key names another functional. The film is modelled by 6 periodic cells, with no surface, which were chosen from 12 for a low energy and a wide gap. First the learned potential PET-MAD-S 1.6 quenched them from the melt at about 70 K/ps, with springs to keep hot anions from pairing. r²SCAN then aged each by keeping whichever of over 100 local disturbances lowered it, and r²SCAN+rVV10 relaxed it to zero stress. Plain r²SCAN then relaxed its atoms once more. Each site is a random Hf atom of a cell. The film only relaxes about the defect, and isn't melted or annealed with it, so an impurity that was there during growth may be bonded otherwise. Our plane-wave PAW DFT code relaxed each charge at fixed volume and spin, first in r²SCAN (500 eV) from distorted starts and from the neighbouring charges' structures, and then in HSE06 (450 eV) from the best of those, at Γ. Spin–orbit coupling and zero-point motion are left out. Charged cells have Kumagai and Oba's correction, and vertical levels that of Gake et al., both in our own code, with the film's dielectric constants from perturbation theory in r²SCAN, at Γ in one to three of its cells.", "known_error": "In our tests, mostly on vacancies, H and main-group guests in oxides and nitrides, a site's thermodynamic level in HSE06 moved by 0.05 eV in VASP at the same structures (root mean square), by 0.2 in a cell four times as large, and by 0.2 with 60% more starts, which moved a mean of six sites by 0.1. Most hardly moved, and a few by 1 eV or more. Those starts moved HSE06's vertical levels by 0.4 eV, and formation energies in both HSE06 and r²SCAN by 0.2, apart from two sites in Si₃N₄. Where we compared them, HSE06's gaps of such cells lay from about 1.5 eV under measured ones (SiO₂ and AlN) to about 1 over (Nb₂O₅), so whether a level near an edge is in a real film's gap isn't settled.", "check_against_measurements": "In HSE06, eleven vertical levels in amorphous oxides were 0.9 eV from measured absorption, photoemission and detrapping energies (root mean square), which misses our bar of 0.6, though an absorption also has the attraction that these leave out. The error in a change was 1.2 eV, against 2.1 for predicting none. HSE06's thermodynamic levels in two silicate glasses failed against redox potentials in melts: under 80% of pairs were in order, and changes were worse than predicting none. A melt compensates each charge and these cells don't, and the errors follow the defect's charge, by about 1 eV for each unit.", "definitions": "A level is the Fermi level at which two relaxed charges are equal in energy, whatever barrier lies between them. A vertical level keeps the atoms of its first charge, and has no attraction between electron and hole. Each method's edges are its own highest filled and lowest empty levels of the same cell with nothing added. They can be tail states, and they and the film's own traps can lie on the miscoordinated atoms that a fast quench leaves. U is the level at which a charge gains an electron less that at which it loses one. It is given only at sites where every carrier is on or beside the defect, and the spin on the Rh changes in both steps with no bond between anions made or broken, so its mean needn't be the difference of the mean levels. A carrier counts as spread if under about half of it lies in a sphere of 15 atoms' volume. So small a cell can't hold a shallow, hydrogen-like state. A state with no unpaired electron is spin-restricted. Each method has its own state of each charge, which is the lowest that it found, except that one with a spread carrier has to be 0.7 eV lower to count, and one with a carrier trapped elsewhere 0.5 eV. Charges that weren't tried can be lower, as the film itself can trap further carriers. A bond is any contact within 0.45 Å of the covalent radii's sum that no third atom bridges at over 80°. Formation energies have the Fermi level at the method's own valence edge, and exchange atoms with fcc Rh and hcp Hf. They leave out what the glass itself gained, where undoing the defect shows a gain. If the Rh held all the change, its formal valence would be the charge plus 4. An atom's spin or share is that in its Voronoi cell.", "charges_tried": ["+1", "0", "−1", "−2", "−3"], "site": "2 of 6", "caution": "Some of these results are doubtful; see the notes after them.", "place_angstrom": [1.72, 1.21, 0.14], "bonds_of_the_Hf_that_was_there_in_r2scan": "O at 1.96, O at 2.00, O at 2.03, O at 2.11, O at 2.21, O at 2.27 Å", "the_host_cells_atoms_by_number_of_bonds_in_r2scan": {"Hf": {"6": 9, "7": 20, "8": 6, "9": 1}, "O": {"2": 1, "3": 37, "4": 32, "5": 2}}, "structure_before_relaxing_made_from_the_r2scan_host": {"lattice_angstrom": [[10.716, 0.198, -0.135], [0.195, 10.856, 0.181], [-0.131, 0.181, 10.721]], "positions_angstrom": {"Hf1": [1.67, 3.96, 5.41], "Hf2": [6.84, 9.04, 3.73], "Hf3": [1.4, 0.49, 5.13], "Hf4": [10.37, 1.7, 2.47], "Hf5": [6.75, 5.89, 2.44], "Hf6": [5.94, 1.47, 8.75], "Hf7": [9.3, 11.17, 10.78], "Hf8": [10.06, 5.91, 7.61], "Hf9": [9.34, 3.9, 4.69], "Hf10": [2.89, 4.46, 9.14], "Hf11": [5.9, 4.32, 7.35], "Hf12": [5.94, 4.17, 10.67], "Hf13": [2.96, 1.64, 7.52], "Hf14": [10.06, 9.2, 4.92], "Hf15": [5.26, 6.97, 9.06], "Hf16": [3.14, 9.58, 9.57], "Hf17": [7.66, 6.71, 5.67], "Hf18": [6.6, 9.41, 0.5], "Hf19": [2.44, 4.19, 1.81], "Hf20": [4.82, 9.37, 6.46], "Hf21": [9.97, 4.2, 0.06], "Hf22": [1.61, 8.99, 2.24], "Hf23": [10.19, 6.52, 2.88], "Hf24": [7.77, 9.19, 8.01], "Hf25": [6.88, 1.93, 2.2], "Hf26": [0.23, 10.12, 8.13], "Hf27": [4.4, 6.13, 4.87], "Hf28": [4.11, 7.13, 1.28], "Hf29": [2.0, 7.46, 6.84], "Hf30": [8.98, 7.84, 10.76], "Hf31": [9.47, 2.66, 7.6], "Hf32": [4.57, 2.64, 4.63], "Hf33": [1.31, 6.86, 10.36], "Hf34": [4.22, 10.75, 2.73], "Hf35": [7.54, 0.67, 5.51], "O36": [5.91, 6.32, 6.53], "O37": [1.08, 9.46, 6.24], "O38": [8.3, 10.36, 4.19], "O39": [10.89, 7.74, 1.1], "O40": [1.42, 5.94, 8.25], "O41": [3.9, 3.96, 0.49], "O42": [8.36, 4.91, 6.44], "O43": [4.77, 8.72, 10.52], "O44": [1.63, 2.27, 1.87], "O45": [2.92, 12.92, 5.52], "O46": [9.86, 4.17, 8.78], "O47": [5.77, 6.01, 0.48], "O48": [3.08, 4.05, 3.8], "O49": [10.38, 2.18, 0.23], "O50": [2.34, 2.45, 9.4], "O51": [8.77, 2.79, 3.06], "O52": [10.02, 6.48, 9.68], "O53": [5.26, 10.09, 4.49], "O54": [4.22, 5.5, 7.98], "O55": [8.57, 6.46, 1.55], "O56": [6.48, 1.84, 4.32], "O57": [3.57, 8.38, 7.98], "O58": [6.67, 10.97, 7.29], "O59": [7.33, 10.84, 9.79], "O60": [0.13, 5.08, 4.43], "O61": [7.0, 8.8, 5.87], "O62": [0.42, 2.4, 4.34], "O63": [8.83, 2.14, 5.75], "O64": [1.35, 4.74, 10.56], "O65": [10.68, 10.97, 4.02], "O66": [6.36, 8.0, 1.96], "O67": [7.37, 2.75, 7.96], "O68": [8.59, 9.35, 1.06], "O69": [3.64, 8.67, 2.54], "O70": [2.53, 3.62, 7.25], "O71": [4.54, 1.8, 2.78], "O72": [8.55, 0.98, 1.52], "O73": [10.65, 4.05, 6.44], "O74": [2.51, 5.83, 5.66], "O75": [3.22, 0.0, 0.67], "O76": [6.55, 5.36, 8.98], "O77": [4.63, 5.95, 2.85], "O78": [8.79, 7.82, 4.11], "O79": [1.26, 8.44, 8.75], "O80": [4.18, 0.38, 8.78], "O81": [0.54, 10.55, 1.32], "O82": [3.32, 10.74, 6.54], "O83": [2.19, -0.24, 3.37], "O84": [8.21, 5.38, 3.88], "O85": [5.37, 4.34, 5.25], "O86": [2.31, 6.24, 1.68], "O87": [6.34, 3.89, 2.11], "O88": [6.27, 7.04, 4.18], "O89": [4.9, 2.24, 6.76], "O90": [5.87, 8.63, 8.04], "O91": [10.81, 4.87, 1.8], "O92": [6.27, 1.91, 0.17], "O93": [0.72, 1.14, 7.0], "O94": [8.09, 4.01, 0.23], "O95": [6.27, 10.57, 2.16], "O96": [10.72, 7.36, 6.23], "O97": [2.37, 8.43, 0.4], "O98": [3.75, 7.97, 5.53], "O99": [9.25, 10.14, 6.7], "O100": [8.51, 7.34, 7.49], "O101": [0.61, 8.02, 3.7], "O102": [9.55, 9.42, 9.36], "O103": [4.92, 3.32, 8.99], "O104": [7.22, 8.08, 9.89], "O105": [3.35, 6.57, 10.04], "O106": [1.63, 10.9, 9.43], "O107": [9.58, 1.03, 8.72], "Rh108": [1.72, 1.21, 0.14]}}, "gap_in_hse06_ev": 5.43, "gap_in_r2scan_ev": 4.33, "levels": [{"charges": "+1/0", "above_valence_edge_in_hse06_ev": 0.8, "below_conduction_edge_in_hse06_ev": 4.63, "above_valence_edge_in_r2scan_ev": 0.33}, {"charges": "0/−1", "above_valence_edge_in_hse06_ev": 1.7, "below_conduction_edge_in_hse06_ev": 3.73, "above_valence_edge_in_r2scan_ev": 1.2}, {"charges": "−1/−2", "above_valence_edge_in_hse06_ev": 2.62, "below_conduction_edge_in_hse06_ev": 2.82, "above_valence_edge_in_r2scan_ev": 2.09}, {"charges": "−2/−3", "above_valence_edge_in_hse06_ev": 3.39, "below_conduction_edge_in_hse06_ev": 2.05, "above_valence_edge_in_r2scan_ev": 2.59}], "vertical_levels": [{"from_charge": "+1", "to_charge": "0", "above_valence_edge_in_hse06_ev": 1.81, "below_conduction_edge_in_hse06_ev": 3.63}, {"from_charge": "0", "to_charge": "+1", "above_valence_edge_in_hse06_ev": -0.09, "below_conduction_edge_in_hse06_ev": 5.52, "notes_on_hse06": ["Here it lies within the valence band."]}, {"from_charge": "0", "to_charge": "−1", "above_valence_edge_in_hse06_ev": 2.68, "below_conduction_edge_in_hse06_ev": 2.75}, {"from_charge": "−1", "to_charge": "0", "above_valence_edge_in_hse06_ev": 0.78, "below_conduction_edge_in_hse06_ev": 4.65}, {"from_charge": "−1", "to_charge": "−2", "above_valence_edge_in_hse06_ev": 5.01, "below_conduction_edge_in_hse06_ev": 0.42}, {"from_charge": "−2", "to_charge": "−1", "above_valence_edge_in_hse06_ev": 0.99, "below_conduction_edge_in_hse06_ev": 4.45}, {"from_charge": "−2", "to_charge": "−3", "above_valence_edge_in_hse06_ev": 4.59, "below_conduction_edge_in_hse06_ev": 0.84}, {"from_charge": "−3", "to_charge": "−2", "above_valence_edge_in_hse06_ev": 2.11, "below_conduction_edge_in_hse06_ev": 3.32}], "u_by_charge_in_hse06_ev": {"0": 0.9, "−1": 0.91, "−2": 0.77}, "states_in_hse06": [{"charge": "+1", "unpaired_electrons": 2, "carriers": "on or beside the defect", "lowest_of_the_charges_tried_at_fermi_levels": "below 0.80 eV", "correction_included_in_hse06_ev": -0.05, "bonds_of_the_added_Rh": "O at 1.77, O at 1.92, O at 1.97, O at 1.98, O at 2.04, O at 2.07 Å", "atoms_with_most_spin": [{"atom": "Rh108", "spin": 1.04}, {"atom": "O50", "spin": 0.63, "from_the_added_atom_angstrom": 1.8, "bonds": "Rh at 1.77, Hf at 2.32, Hf at 2.50 Å"}], "other_minima": [{"uncorrected_energy_over_this_in_hse06_ev": 0.29, "unpaired_electrons": 0}], "unpaired_electrons_tried_in_either_method": [0, 2, 4], "starts": {"HSE06": 6, "r²SCAN": 18}, "largest_force_ev_per_angstrom": 0.013, "relaxed_positions_of_atoms_that_moved_over_0.15_angstrom": {"Hf31": [9.24, 2.8, 7.63], "O50": [2.23, 2.36, 9.76], "O67": [7.23, 2.84, 8.01], "O70": [2.41, 3.55, 7.43], "O82": [3.43, 10.8, 6.44], "O93": [0.92, 1.04, 7.04], "O106": [1.47, 10.88, 9.6], "O107": [9.49, 1.09, 8.61], "Rh108": [1.54, 1.12, 0.2]}}, {"charge": "0", "unpaired_electrons": 1, "carriers": "on or beside the defect", "lowest_of_the_charges_tried_at_fermi_levels": "above 0.80 eV and below 1.70 eV", "bonds_of_the_added_Rh": "O at 1.87, O at 1.96, O at 2.00, O at 2.04, O at 2.07, O at 2.12 Å", "atoms_with_most_spin": [{"atom": "Rh108", "spin": 0.58}, {"atom": "O50", "spin": 0.28, "from_the_added_atom_angstrom": 1.9, "bonds": "Rh at 1.87, Hf at 2.18, Hf at 2.23 Å"}], "unpaired_electrons_tried_in_either_method": [1, 3, 5], "starts": {"HSE06": 1, "r²SCAN": 10}, "largest_force_ev_per_angstrom": 0.045, "relaxed_positions_of_atoms_that_moved_over_0.15_angstrom": {"Hf13": [2.85, 1.58, 7.62], "O50": [2.29, 2.4, 9.61], "O70": [2.45, 3.56, 7.39], "Rh108": [1.56, 1.11, 0.12]}}, {"charge": "−1", "unpaired_electrons": 0, "carriers": "on or beside the defect", "lowest_of_the_charges_tried_at_fermi_levels": "above 1.70 eV and below 2.62 eV", "correction_included_in_hse06_ev": 0.22, "bonds_of_the_added_Rh": "O at 2.01, O at 2.01, O at 2.05, O at 2.06, O at 2.10, O at 2.12 Å", "other_minima": [{"uncorrected_energy_over_this_in_hse06_ev": 0.84, "unpaired_electrons": 2}], "unpaired_electrons_tried_in_either_method": [0, 2, 4], "starts": {"HSE06": 2, "r²SCAN": 15}, "largest_force_ev_per_angstrom": 0.021, "relaxed_positions_of_atoms_that_moved_over_0.15_angstrom": {"Hf13": [2.82, 1.61, 7.64], "O44": [1.51, 2.22, 1.79], "Rh108": [1.52, 1.09, 0.13]}}, {"charge": "−2", "unpaired_electrons": 1, "carriers": "on or beside the defect", "lowest_of_the_charges_tried_at_fermi_levels": "above 2.62 eV and below 3.39 eV", "correction_included_in_hse06_ev": 0.53, "bonds_of_the_added_Rh": "O at 1.99, O at 2.08, O at 2.10, O at 2.11, O at 2.21 Å", "atoms_with_most_spin": [{"atom": "Rh108", "spin": 0.79}, {"atom": "O49", "spin": 0.14, "from_the_added_atom_angstrom": 2.2, "bonds": "Hf at 2.06, Hf at 2.17, Rh at 2.21, Hf at 2.24 Å"}], "unpaired_electrons_tried_in_either_method": [1, 3], "starts": {"HSE06": 1, "r²SCAN": 16}, "largest_force_ev_per_angstrom": 0.016, "relaxed_positions_of_atoms_that_moved_over_0.15_angstrom": {"Hf1": [1.91, 4.13, 5.31], "Hf2": [7.08, 9.07, 3.76], "Hf3": [1.58, 0.42, 5.01], "Hf4": [10.32, 1.46, 2.5], "Hf5": [6.81, 5.72, 2.4], "Hf7": [9.24, 11.25, 10.55], "Hf8": [10.14, 6.06, 7.63], "Hf9": [9.55, 3.77, 4.81], "Hf11": [5.33, 4.21, 7.3], "Hf12": [5.74, 4.1, 10.74], "Hf14": [10.27, 9.05, 5.02], "Hf16": [3.32, 9.81, 9.8], "Hf18": [6.47, 9.53, 0.53], "Hf19": [2.14, 4.14, 1.69], "Hf20": [4.97, 9.51, 6.49], "Hf21": [9.84, 4.21, -0.08], "Hf22": [1.45, 9.07, 2.34], "Hf25": [6.94, 1.85, 2.31], "Hf26": [0.34, 9.96, 8.1], "Hf27": [4.6, 6.27, 4.88], "Hf29": [2.29, 7.39, 7.04], "Hf31": [10.36, 2.58, 7.91], "Hf32": [4.54, 2.46, 4.55], "Hf34": [4.44, 10.49, 2.71], "Hf35": [7.82, 0.83, 5.65], "O36": [6.09, 5.95, 6.38], "O37": [1.27, 9.46, 6.23], "O38": [8.51, 10.45, 4.33], "O41": [3.74, 3.91, 0.48], "O42": [8.93, 5.17, 6.22], "O43": [4.78, 8.51, 10.49], "O44": [0.8, 2.49, 1.5], "O46": [9.69, 4.35, 8.6], "O48": [2.89, 3.74, 3.5], "O49": [9.92, 2.23, -0.66], "O50": [1.7, 2.61, 9.0], "O51": [8.73, 2.5, 3.36], "O53": [5.39, 9.96, 4.45], "O54": [3.98, 5.97, 7.85], "O55": [8.41, 6.84, 1.78], "O56": [6.53, 1.8, 4.48], "O57": [3.5, 8.82, 8.05], "O60": [0.29, 4.88, 4.27], "O62": [0.39, 2.06, 4.34], "O63": [9.07, 2.27, 6.19], "O64": [1.21, 4.78, 10.47], "O65": [11.0, 10.55, 3.78], "O66": [5.97, 8.33, 2.09], "O67": [6.91, 2.98, 7.84], "O68": [8.53, 9.5, 1.02], "O69": [3.39, 8.61, 2.74], "O70": [3.0, 3.8, 7.17], "O71": [4.68, 1.6, 2.75], "O72": [8.64, 1.23, 1.33], "O73": [11.08, 3.91, 6.42], "O74": [2.63, 5.97, 5.46], "O75": [4.37, -0.33, 0.5], "O76": [6.12, 5.21, 9.04], "O78": [8.89, 7.8, 4.24], "O79": [1.17, 8.23, 8.78], "O80": [4.14, 0.49, 8.63], "O81": [0.43, 10.66, 1.26], "O82": [3.53, 10.89, 6.23], "O83": [2.36, 0.07, 3.1], "O84": [8.39, 5.23, 3.76], "O85": [4.9, 4.27, 5.18], "O87": [6.25, 3.77, 2.18], "O88": [6.48, 7.0, 4.09], "O90": [5.9, 8.48, 7.98], "O91": [10.61, 5.1, 1.59], "O92": [6.37, 1.98, 0.08], "O93": [0.96, 0.99, 6.98], "O94": [7.98, 4.42, 0.41], "O95": [6.62, 10.68, 2.33], "O96": [10.95, 7.4, 6.23], "O98": [3.96, 7.99, 5.73], "O99": [9.36, 9.95, 6.7], "O101": [0.67, 7.82, 3.71], "O103": [4.55, 3.23, 9.04], "O107": [9.53, 0.78, 8.36], "Rh108": [1.21, 1.21, -0.11]}}, {"charge": "−3", "unpaired_electrons": 0, "carriers": "on or beside the defect", "lowest_of_the_charges_tried_at_fermi_levels": "above 3.39 eV", "correction_included_in_hse06_ev": 1.08, "bonds_of_the_added_Rh": "O at 1.99, O at 2.08, O at 2.12, O at 2.14 Å", "other_minima": [{"uncorrected_energy_over_this_in_hse06_ev": 0.4, "unpaired_electrons": 2}], "unpaired_electrons_tried_in_either_method": [0, 2, 4], "starts": {"HSE06": 2, "r²SCAN": 17}, "largest_force_ev_per_angstrom": 0.042, "relaxed_positions_of_atoms_that_moved_over_0.15_angstrom": {"Hf1": [1.92, 4.13, 5.32], "Hf2": [7.07, 9.06, 3.8], "Hf3": [1.57, 0.42, 5.02], "Hf4": [10.31, 1.45, 2.49], "Hf5": [6.82, 5.71, 2.4], "Hf7": [9.28, 11.3, 10.55], "Hf8": [10.15, 6.11, 7.66], "Hf9": [9.57, 3.76, 4.84], "Hf10": [2.75, 4.48, 9.19], "Hf11": [5.3, 4.21, 7.32], "Hf12": [5.7, 4.11, 10.78], "Hf14": [10.28, 9.04, 5.02], "Hf15": [5.19, 7.01, 9.21], "Hf16": [3.34, 9.9, 9.89], "Hf18": [6.5, 9.53, 0.56], "Hf19": [2.07, 4.12, 1.7], "Hf20": [4.96, 9.52, 6.53], "Hf21": [9.79, 4.16, -0.06], "Hf22": [1.44, 9.08, 2.33], "Hf25": [6.94, 1.85, 2.33], "Hf26": [0.34, 9.93, 8.09], "Hf27": [4.61, 6.28, 4.9], "Hf29": [2.3, 7.38, 7.08], "Hf30": [8.93, 7.95, 10.87], "Hf31": [10.36, 2.56, 7.96], "Hf32": [4.54, 2.45, 4.56], "Hf34": [4.45, 10.48, 2.73], "Hf35": [7.83, 0.83, 5.66], "O36": [6.1, 5.92, 6.38], "O37": [1.27, 9.44, 6.23], "O38": [8.51, 10.44, 4.35], "O41": [3.71, 3.91, 0.5], "O42": [8.96, 5.19, 6.25], "O43": [4.77, 8.52, 10.53], "O44": [0.65, 2.5, 1.4], "O46": [9.79, 4.38, 8.61], "O47": [5.71, 6.02, 0.64], "O48": [2.85, 3.71, 3.49], "O49": [9.48, 2.29, -0.75], "O50": [1.69, 2.58, 9.0], "O51": [8.73, 2.49, 3.39], "O53": [5.38, 9.97, 4.49], "O54": [3.98, 5.99, 7.85], "O55": [8.4, 6.87, 1.82], "O56": [6.53, 1.81, 4.5], "O57": [3.47, 8.82, 8.13], "O60": [0.3, 4.88, 4.29], "O62": [0.39, 2.06, 4.32], "O63": [9.06, 2.27, 6.21], "O64": [1.19, 4.77, 10.48], "O65": [11.0, 10.55, 3.79], "O66": [5.94, 8.36, 2.13], "O67": [6.89, 3.01, 7.84], "O68": [8.53, 9.51, 1.04], "O69": [3.38, 8.61, 2.74], "O70": [3.0, 3.79, 7.19], "O71": [4.68, 1.59, 2.77], "O72": [8.63, 1.2, 1.37], "O73": [11.1, 3.85, 6.41], "O74": [2.63, 5.98, 5.47], "O75": [4.43, -0.3, 0.53], "O76": [6.08, 5.22, 9.07], "O78": [8.89, 7.8, 4.27], "O79": [1.09, 8.16, 8.75], "O80": [4.16, 0.5, 8.63], "O82": [3.51, 10.88, 6.27], "O83": [2.37, 0.07, 3.13], "O84": [8.4, 5.22, 3.79], "O85": [4.83, 4.27, 5.2], "O87": [6.22, 3.76, 2.22], "O88": [6.49, 6.99, 4.11], "O91": [10.6, 5.09, 1.61], "O93": [0.94, 0.99, 6.97], "O94": [7.94, 4.5, 0.51], "O95": [6.63, 10.68, 2.37], "O96": [10.95, 7.39, 6.22], "O98": [3.97, 8.0, 5.77], "O99": [9.34, 9.93, 6.69], "O101": [0.66, 7.82, 3.71], "O103": [4.54, 3.22, 9.07], "O106": [1.62, 10.75, 9.41], "O107": [9.53, 0.74, 8.34], "Rh108": [1.22, 1.12, -0.13]}}], "notes_on_the_results": {"caution": ["This cell began to crystallise in the search, at one charge or more, by the strength of its Bragg reflections. So its levels and bonds needn't be an amorphous film's, and its searched states are given no formation energy."]}}